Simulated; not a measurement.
{"step": "CH3N(CH)CH2CH2N(CH2)CH3* → CH3N(C)CH2CH2N(CH2)CH3* + H*", "face": "CoAl(110)", "about": "Part of a network of reactions for the thermal atomic layer deposition of CoAl on itself. The slab was cut from the crystal at rev-vdW-DF2's lattice (a = 2.839 Å), and is 6.2 Å thick, with its lowest 50% of atoms held and Al and Co outermost. It's the face that NiAl and RhAl have lowest in rev-vdW-DF2, and its surface energy is 5% above that of CoAl's own lowest, (210), at the middle of the film's range of chemical potentials. In rev-vdW-DF2's tests of this slab with Cl, CO and an adatom, a finer k-mesh than the energies' moved an energy of adsorption by up to 0.02 eV (0.8%), a wider cell (where the site was the same) by 0.006 eV (0.3%), and more held layers by 0.04 eV (1.9%), where the percentages are of those energies' mean size. The clean slab has no moment in rev-vdW-DF2, but r²SCAN+rVV10 has a magnetic state that is 41 meV an atom lower, which isn't used.", "method": "Plane-wave PAW DFT in our DFT code. rev-vdW-DF2 made the structures and vibrations, from starts that learned potentials proposed, and r²SCAN+rVV10, optB88-vdW and RPBE are single points on those structures. optB88-vdW is close kin to rev-vdW-DF2, so their agreement shows little, and RPBE has no dispersion, so it binds large fragments too weakly. A star marks what is adsorbed. Each fragment is alone in its cell on a clean face, where a film that grows is crowded and rough. Energies are electronic, with no zero-point energy unless they say so. The slab is Al32Co32, with its lowest 32 atoms held, in a cell of 0.91 nm² by 25 Å, with a dipole correction. Its k-mesh is 2×2 shifted for structures and 3×3 shifted for energies, which are extrapolated from a Gaussian smearing of 0.2 eV. Each energy had a search for lower electronic states. rev-vdW-DF2's also tested for a magnet, and the other methods have spin only where it found one. Wavenumbers are with the slab held still, so by the reduced mass the stretch of a bond to one of its atoms is too low, by up to about half where that atom is much the lighter. Reactants and products are each at their lowest found, and apart, from runs that aren't among those timed here. Atoms count as bonded within 1.22 times the sum of their covalent radii plus 0.1 Å, and hollows of different stacking aren't told apart.", "search": "The learned potential PET-MAD began 18 scans and 40 guesses with the bonds half made, and refined the lowest, which it also tried at 24 other places. Another learned potential climbed from 32 copies of the lowest tops. DFT tried 2 of the lowest paths, and a lower one may exist. Moves between sites and conformers are taken to be faster than the step. One calculator jumped between all these structures, which is the likely cause of any warning on its trajectory's energy.", "known_errors": ["Against 15 barriers of small molecules on Ru, Rh, Ir and NiAl, derived from measurements (three are those of functionals that match molecular beams, one of them RPBE), the mean absolute error was 0.41 eV (46% of the mean size) in rev-vdW-DF2, 0.50 (55%) in r²SCAN+rVV10, 0.35 (39%) in optB88-vdW and 0.16 (18%) in RPBE. On average rev-vdW-DF2 put the 7 from the gas 0.56 eV (77%) too low, the 5 splittings on the surface 0.29 eV (31%) too low and the 3 recombinations 0.28 eV (22%) too high. In rev-vdW-DF2, 29 differences between them of over 0.2 eV (0.87 on average) were 58% off, and 86% had the right sign. So rev-vdW-DF2 missed our pass mark (0.2 eV and 25%, with differences under 50% off and 85% right in sign). RPBE met it. Trends between faces are barely tested. No measured case had a halogen, a precursor or a large ligand, or was on Mo or a silicide.", "A random 162 steps were searched again on PET-MAD alone, about three times as hard and from another seed. In rev-vdW-DF2 its top was over 0.1 eV lower (about 14% of a typical barrier) in 24, and that much higher in 11. Only 10 of the lower ones were converged saddles that lead to the products, and those were at most 0.5 eV lower.", "As a test of the program alone, VASP made r²SCAN+rVV10 single points on the same structures for 1099 steps of smaller fragments without spin. Its barriers differed from our DFT code's by a mean 0.004 eV (0.6% of their mean size), and by at most 0.03."], "outcome": "The top is a saddle that was converged on DFT's forces, with a negative curvature along its mode. DFT relaxations from its two sides gave the structures before and after it. Those could stop at 0.05 eV/Å, so either may be a shelf and no true minimum.", "top_above_the_reactants_eV": {"r²SCAN+rVV10": 0.29, "RPBE": 0.12}, "reaction_energy_eV": {"rev-vdW-DF2": -1.38, "r²SCAN+rVV10": -1.43, "optB88-vdW": -1.35, "RPBE": -1.53, "range": "0.18 eV, 13% of their mean size (0.08 eV without RPBE)", "signs": "agree"}, "rates": {"about": "By transition-state theory, at kT/h over the highest in free energy of the top and the two sides, with no tunnelling, diffusion or count of equivalent paths. Where two fragments meet, a constant is per site, and is to be multiplied by both coverages. The adsorbate's atoms vibrate harmonically on a rigid slab, with imaginary modes and those under 50 cm⁻¹ raised to that, which understates the entropy of what is loosely bound.", "°C": [200, 300, 400], "forward": {"rev-vdW-DF2_zero_point_change_to_the_top_eV": -0.08, "rev-vdW-DF2_prefactor_over_the_top_at_300_°C_per_s": "6.3e+13", "log10_rate_constant_per_s": {"rev-vdW-DF2": [11.8, 12.2, 12.5], "r²SCAN+rVV10": [11.5, 12.0, 12.3], "optB88-vdW": [11.8, 12.3, 12.6], "RPBE": [13.0, 13.1, 13.1], "range": [1.5, 1.1, 0.8], "range_without_RPBE": [0.3, 0.3, 0.3]}}, "backward": {"rev-vdW-DF2_zero_point_change_to_the_top_eV": 0.05, "rev-vdW-DF2_prefactor_over_the_top_at_300_°C_per_s": "7.6e+12", "log10_rate_constant_per_s": {"rev-vdW-DF2": [-5.2, -2.0, 0.2], "r²SCAN+rVV10": [-6.0, -2.7, -0.3], "optB88-vdW": [-4.8, -1.7, 0.5], "RPBE": [-5.5, -2.4, -0.2], "range": [1.2, 1.0, 0.8], "range_without_RPBE": [1.2, 1.0, 0.8]}}}, "in_rev-vdW-DF2": {"apart": {"CH3N(CH)CH2CH2N(CH2)CH3*": "C to 1 Al and 2 Co (×2); N to 1 Co; N to 1 Al; H to 1 Co", "CH3N(C)CH2CH2N(CH2)CH3*": "C to 2 Al and 2 Co; N to 1 Al; C to 1 Al and 2 Co; H to 1 Co", "H*": "H to 2 Co"}, "along_the_path": {"before": {"eV_against_the_top_on_the_structures_mesh": -0.02, "parting_C1–H2_Å": 1.26, "bonded": "C to 1 Al and 2 Co; H to 1 Co; N to 1 Co; C to 1 Co"}, "top": {"eV_against_the_top_on_the_structures_mesh": 0.0, "parting_C1–H2_Å": 1.43, "bonded": "C to 1 Al and 2 Co; H to 1 Co; N to 1 Co; C to 1 Co"}, "after": {"eV_against_the_top_on_the_structures_mesh": -0.82, "parting_C1–H2_Å": 2.88, "bonded": "C to 1 Al and 2 Co; H to 2 Co; N to 1 Co; C to 1 Co"}}, "at_the_top": {"bonds_to_the_slab_Å": {"C1–Co(s)": [1.87, 1.91], "C1–Al(s)": [2.24], "H2–Co(s)": [1.53], "N14–Co(s)": [2.14], "C15–Co(s)": [2.02]}, "own_bonds_Å": {"C1–N3": 1.36, "N3–C4": 1.46, "N3–C8": 1.46, "C8–C11": 1.53, "C11–N14": 1.51, "N14–C15": 1.52, "N14–C18": 1.49}, "bader_charge_e": -0.85, "bader_charges_e": {"C1": -0.17, "N3": -1.08, "C4": 0.32, "C8": 0.33, "C11": 0.28, "N14": -0.89, "C15": 0.02, "C18": 0.28}, "work_function_eV": {"clean": 5.0, "with_it": 3.17}, "d_band_centre_of_the_bonded_atoms_when_clean_eV": -0.72, "wavenumbers_cm-1": "489i 70 100 104 126 147 210 245 251 270 289 315 336 391 430 434 497 522 538 568 600 663 739 809 838 930 973 985 1052 1061 1080 1090 1117 1133 1178 1207 1231 1289 1339 1345 1361 1390 1400 1407 1412 1420 1424 1431 1437 1453 1941 2865 2874 2899 2911 2921 2951 2960 2963 2984 3005 3022 3036", "structure_Å": "C1 0.00 0.00 1.22; H2 0.13 1.41 1.40; N3 0.34 -0.38 2.48; C4 0.82 0.56 3.50; H5 1.46 0.03 4.22; H6 -0.03 1.01 4.04; H7 1.41 1.35 3.02; C8 0.15 -1.76 2.90; H9 -0.51 -2.23 2.15; H10 -0.40 -1.78 3.86; C11 1.42 -2.59 3.14; H12 1.06 -3.61 3.35; H13 1.91 -2.22 4.06; N14 2.51 -2.73 2.12; C15 3.27 -1.42 1.89; H16 2.67 -0.61 2.33; H17 4.21 -1.47 2.46; C18 3.43 -3.70 2.76; H19 3.65 -3.38 3.80; H20 4.38 -3.78 2.21; H21 2.96 -4.70 2.78; Al(s) 1.42 -0.97 -0.22; Co(s) 0.50 1.30 -0.08; Co(s) -1.00 -0.84 -0.12; Co(s) 2.21 -3.22 0.05; Co(s) 3.79 -1.04 -0.02"}}, "run_times": ["a search for a fragment's poses with the learned potential PET-MAD (85 atoms): 584 s on 16 vCPUs (AMD EPYC).", "a search for a step's saddles with the learned potential PET-MAD (85 atoms): 1,017 s on 16 vCPUs (AMD EPYC).", "rev-vdW-DF2 search for a saddle and its ends in our DFT code, with the learned potential PET-MAD choosing the steps, 2 runs (85 atoms): 172 to 857 s each on 16 vCPUs (AMD EPYC, Intel Xeon).", "rev-vdW-DF2 relaxation of a slab in our DFT code (64 atoms): 17 s on 16 vCPUs (AMD EPYC).", "rev-vdW-DF2 single point on a slab in our DFT code, with a search for lower electronic states, 3 runs (64 to 85 atoms): 11 to 295 s each on 16 vCPUs (AMD EPYC).", "r²SCAN+rVV10 single point on a slab in our DFT code, with a search for lower electronic states, 2 runs (64 to 85 atoms): 66 to 244 s each on 16 vCPUs (AMD EPYC).", "optB88-vdW single point on a slab in our DFT code, with a search for lower electronic states, 2 runs (64 to 85 atoms): 23 to 53 s each on 16 vCPUs (AMD EPYC, Intel Xeon).", "RPBE single point on a slab in our DFT code, with a search for lower electronic states, 2 runs (64 to 85 atoms): 18 to 37 s each on 16 vCPUs (AMD EPYC, Intel Xeon).", "searches for saddles and their ends with a learned potential, and not DFT (85 atoms): 38 s on one shared H100.", "rev-vdW-DF2 force constants of an adsorbate by finite differences in our DFT code, 4 runs (85 atoms): 305 to 1,140 s each on 16 vCPUs (AMD EPYC, Intel Xeon)."]}